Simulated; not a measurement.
{"reaction": "[Ru(H₂O)₆]³⁺ + C₂F₃O₂⁻ ⇌ [Ru(C₂F₃O₂)(H₂O)₅]²⁺ + H₂O", "what": "Binding of C₂F₃O₂⁻, to give Ru(III) with 1 × trifluoroacetate, at a net charge of +2", "ligand": {"name": "trifluoroacetate", "as_a_neutral_molecule": "C₂HF₃O₂", "SMILES_without_its_movable_protons,_and_with_its_donors_numbered": "[O-:1]C(C(F)(F)F)=[O:2]"}, "about": "An equilibrium in water at 25 °C and infinite dilution, of the sort that decides what wet etches, cleans and polishes dissolve and keep in solution. A complex here has one central atom, and is given in its lowest form found, with whatever number of bound waters that has. Ions and ligands are crossed to fill series, so many of these species would really precipitate, polymerise or react further, or form too slowly to be seen, and none of that is considered.", "series": ["Binding of C₂F₃O₂⁻, to give M(III) with 1 × trifluoroacetate, at a net charge of +2", "Binding of L, with a charge of −1, to give Ru(III) with 1 × L, at a net charge of +2", "Binding of C₂F₃O₂⁻, to give Ru(III) with n × trifluoroacetate, at a net charge of +3 − n"], "method": {"solvent": "There are two models of the water, both inside a continuum. The fuller one gives each solute 12 explicit outer waters, beyond any that are bound to its centre. The other has no outer waters. The continuum has no hydrogen bonds, and hydrates small or highly charged ions too weakly, so without outer waters a reaction that neutralises charge is often too favourable by many powers of ten.", "structures": "The learned potential OrbMol-v2, with a cheap continuum and corrections from DFT, searched the number of bound waters, the donors, the protons' places, the shape and the conformation. The lowest forms were then relaxed in B3LYP-D4 by PySCF, in C-PCM water with SMD's radii, with def2-SVP on H to F, def2-TZVP on heavier atoms (less the main groups' f functions), and diffuse functions on N, chalcogens and halogens. They were ranked by their free energy in ωB97M-V, the main method, less 8 kJ/mol for each bound water, which is our estimate of its gain from outer waters. The lowest was given outer waters, as were any close second and any likely form with one or two more bound waters, which may last only among outer ones. The lowest of those was then taken, by that method and the potential's vibrations, or by DFT's own where those were in doubt. It's used in every method. The model with no outer waters uses the form from which that cluster was begun, which needn't be its own lowest. Except under its clusters, a species is described below as it is with no outer waters.", "outer_waters": "The learned potential searched about 250 arrangements of the outer waters on that form, and B3LYP-D4 relaxed the whole of the likeliest cluster in which the solute keeps its protons and ligands. Its vibrations are from one-sided differences of DFT's forces, less the potential's estimate of their anharmonic error. A solute X has the chemical potential of X(H₂O)₁₂, less that of (H₂O)₁₂ at a twelfth of the liquid's concentration. One minimum so stands for the liquid's many arrangements. Bound waters may come off as it relaxes, which leaves more than 12 outer ones, and those further ones are subtracted at water's own chemical potential. The solute's conformation isn't searched again among the waters, so it may keep an inner hydrogen bond that they would really open. A free ligand, or an ion with only water's ligands, usually has the mean of two or three independent searches. Any CCSD(T) value with outer waters is ωB97M-V's, plus what CCSD(T) changes in the reaction without them, in which each proton is for this counted as H₃O⁺ less H₂O. There is none if a species has another form among the waters.", "free_energies": "All methods share the terms for nuclear motion: a rigid rotor with B3LYP-D4's unscaled harmonic vibrations, from differences of its forces, with Grimme's free-rotor entropy for modes under about 100 cm⁻¹. Small imaginary wavenumbers, which waters' nearly free turns often give, count as real. The terms include the spin's multiplicity and the symmetry number, which for a complex and its clusters is that of its donors on the nearest ideal polyhedron, halved if it's chiral and its ligand isn't. A linear complex has the whole molecule's, if that is larger. Other forms, conformers and orbital degeneracy aren't counted. Solutes are at 1 mol/L, and water is the pure liquid.", "energies": "Final energies are single points by PySCF, in the def2-TZVPD basis with density fitting, in SMD's continuum of water at 25 °C, with SMD18's radii for Br and I and at least 2 Å for each metal. Elements past Kr have def2's scalar-relativistic core potentials, and there is no other relativity, no spin–orbit coupling and no counterpoise correction. The second continuum is C-PCM, with 1.2 times the van der Waals radii (1.32 Å for H, and at least 2.4 Å for metals) and no surface tensions. The values in a vacuum are on the same structures. There most ions with two or more negative charges don't bind their last electrons, which only the basis holds in. Open shells are unrestricted. Several fillings of the centre's open shell were tried where its levels lie close.", "water": "With outer waters, a water molecule's chemical potential is the step from (H₂O)₁₂ to (H₂O)₁₃, by the means of about 16 searches of each. Without them, it's that of one molecule in the continuum, at 55.34 mol/L.", "properties": "Charges, spins and Wiberg's bond orders are of ωB97M-V's orbitals in SMD, in intrinsic atomic orbitals that are built on the free atoms' Hartree–Fock orbitals. The frontier levels are that calculation's too, where the lowest empty one is often a diffuse state, and the dipole is about the centre of mass.", "tests": "Of 464 species that were searched again with twice the starts, 13 came out over 14 kJ/mol lower with outer waters, which is 2.5 powers of ten in a constant, and 13 as much higher. The largest fall was 25 kJ/mol. Of 925 searches of outer waters on ions that had several, 1 ended over 25 kJ/mol above their middle one, or the lower of two. Such a stray is left out, but wouldn't be noticed in a complex with a ligand, which nearly always has only one. In 189 reactions with no outer waters, ωB97M-V/def2-QZVPPD was 2.9 kJ/mol from the main method on average (4.2% of their free energies' mean size). In 189 reactions with no outer waters, ωB97M-V by Psi4 was 0.9 kJ/mol from the main method on average (1.3% of their free energies' mean size).", "runs": "The runs below include those on rival forms, whose warnings needn't apply to the forms that are used."}, "results": [{"model": "with 12 outer waters", "equation": "[Ru(H₂O)₆]³⁺ + C₂F₃O₂⁻ ⇌ [Ru(C₂F₃O₂)(H₂O)₅]²⁺ + H₂O", "known_error": "Against 553 binding constants that were measured, or follow from measured constants, ωB97M-V's values with 12 outer waters were 2.5 powers of ten off on average (50% of their mean size), with a mean error of +1.8. The other methods' average misses were: PBE0-D3(BJ) 3.3, r²SCAN-D4 2.9, CCSD(T) 2.5 (on 131). Between like-charged cases that differ only in the ion or the ligand, the 2741 changes were off by 67% of their measured mean size, and 92% of the 1754 of a power of ten or more had the right sign. Within one oxidation state, the 2708 changes were off by 67% of their measured mean size, and 92% of the 1736 of a power of ten or more had the right sign. The check of ωB97M-V, whose marks were 2 powers of ten, 50% and 85%, was missed. For the 270 with a ligand that we class, like this one, as binding by one donor, the mean error was +0.3, with a standard deviation of 1.9. For the 51 with this case's charges, the mean error was +0.3, with a standard deviation of 2.1. Too few have this ion or this ligand to give an error for those.", "scatter": "Independent searches of one solute's outer waters scatter by about 6 kJ/mol, which here is a standard deviation of about 1.3 in the value.", "log₁₀ K of binding": {"ωB97M-V": 2.8, "PBE0-D3(BJ)": 3.7, "r²SCAN-D4": 3.5}, "agreement": "The 3 methods agree in sign, and span 0.9, or 32% of ωB97M-V's value. They share the structures and the model of the water, whose errors aren't in that spread."}, {"model": "with no outer waters", "equation": "[Ru(H₂O)₆]³⁺ + C₂F₃O₂⁻ ⇌ [Ru(C₂F₃O₂)(H₂O)₅]²⁺ + H₂O", "known_error": "Against 553 binding constants that were measured, or follow from measured constants, ωB97M-V's values with no outer waters were 9.3 powers of ten off on average (185% of their mean size), with a mean error of +9.3. The other methods' average misses were: PBE0-D3(BJ) 10.0, r²SCAN-D4 10.1, LC-ωPBE-D3(BJ) 10.4, CCSD(T) 9.1 (on 188). Between like-charged cases that differ only in the ion or the ligand, the 2741 changes were off by 121% of their measured mean size, and 93% of the 1754 of a power of ten or more had the right sign. Within one oxidation state, the 2708 changes were off by 120% of their measured mean size, and 93% of the 1736 of a power of ten or more had the right sign. The check of ωB97M-V, whose marks were 2 powers of ten, 50% and 85%, was missed. For the 270 with a ligand that we class, like this one, as binding by one donor, the mean error was +6.9, with a standard deviation of 5.1. For the 51 with this case's charges, the mean error was +10.5, with a standard deviation of 5.4. Too few have this ion or this ligand to give an error for those.", "log₁₀ K of binding": {"ωB97M-V": 8.7, "PBE0-D3(BJ)": 9.2, "r²SCAN-D4": 9.9, "LC-ωPBE-D3(BJ)": 8.5}, "agreement": "The 4 methods agree in sign, and span 1.4, or 16% of ωB97M-V's value. They share the structures and the model of the water, whose errors aren't in that spread.", "in_another_continuum": {"ωB97M-V in C-PCM": 16.0}}], "free_energy's_parts_kJ_per_mol": {"ωB97M-V energy in a vacuum": -1242.0, "ωB97M-V SMD solvation": 1178.6, "B3LYP-D4 nuclear motion, with spin and symmetry": 13.9, "total with no outer waters": -49.5, "ωB97M-V change to the model with outer waters": 33.3, "total with 12 outer waters": -16.2}, "species": [{"species": "[Ru(H₂O)₆]³⁺", "spin": "doublet", "spins_tried": ["doublet"], "ωB97M-V_⟨S²⟩": 0.752, "coordination_number": 6, "shape": "octahedral", "bonds_to_the_centre": [{"donor": "H₂O", "B3LYP-D4_lengths_Å": [2.025, 2.026, 2.033, 2.034, 2.084, 2.084], "ωB97M-V_bond_orders": [0.41, 0.41, 0.41, 0.41, 0.35, 0.35]}], "ωB97M-V_charges_e": {"Ru": 1.47, "H₂O, on average": 0.26}, "ωB97M-V_spin_on_the_centre": 0.92, "most_positive_proton": {"on": "O", "ωB97M-V_charge_e": 0.459, "B3LYP-D4_bond_length_Å": 0.975}, "ωB97M-V_levels_eV": {"highest filled": -10.667, "lowest empty": -1.834}, "ωB97M-V_dipole_D": 0.03, "ωB97M-V_SMD_solvation_energy_kJ_per_mol": -1990.6, "B3LYP-D4_zero_point_energy_kJ_per_mol": 409.2, "symmetry_number": 24, "searched": {"relaxations by the learned potential": 396, "constitutions ranked by DFT": 6, "forms that DFT began to relax": 10}, "its_clusters_with_outer_waters": [{"hydrogen_bonds_given_to_the_outer_waters": 12, "hydrogen_bonds_taken_from_them": 2, "ωB97M-V_charge_on_them_e": 0.99, "B3LYP-D4_bonds_to_the_centre_Å": {"H₂O": [2.018, 2.02, 2.039, 2.05, 2.105, 2.11]}, "ωB97M-V_chemical_potential_less_that_with_no_outer_waters_kJ_per_mol": -108.7}, {"hydrogen_bonds_given_to_the_outer_waters": 12, "hydrogen_bonds_taken_from_them": 2, "ωB97M-V_charge_on_them_e": 0.98, "B3LYP-D4_bonds_to_the_centre_Å": {"H₂O": [2.026, 2.027, 2.041, 2.057, 2.096, 2.103]}, "ωB97M-V_chemical_potential_less_that_with_no_outer_waters_kJ_per_mol": -104.3}, {"hydrogen_bonds_given_to_the_outer_waters": 12, "hydrogen_bonds_taken_from_them": 2, "ωB97M-V_charge_on_them_e": 1.02, "B3LYP-D4_bonds_to_the_centre_Å": {"H₂O": [2.021, 2.027, 2.031, 2.058, 2.094, 2.121]}, "ωB97M-V_chemical_potential_less_that_with_no_outer_waters_kJ_per_mol": -104.6}]}, {"species": "C₂F₃O₂⁻", "spin": "singlet", "ωB97M-V_most_negative_donor's_charge_e": -0.73, "ωB97M-V_levels_eV": {"highest filled": -10.246, "lowest empty": 1.077}, "ωB97M-V_dipole_D": 6.32, "ωB97M-V_SMD_solvation_energy_kJ_per_mol": -242.4, "B3LYP-D4_zero_point_energy_kJ_per_mol": 67.6, "symmetry_number": 1, "searched": {"relaxations by the learned potential": 132, "constitutions ranked by DFT": 1, "forms that DFT began to relax": 2}, "its_clusters_with_outer_waters": [{"hydrogen_bonds_given_to_the_outer_waters": 0, "hydrogen_bonds_taken_from_them": 4, "ωB97M-V_charge_on_them_e": -0.23, "ωB97M-V_chemical_potential_less_that_with_no_outer_waters_kJ_per_mol": 12.7}, {"hydrogen_bonds_given_to_the_outer_waters": 0, "hydrogen_bonds_taken_from_them": 4, "ωB97M-V_charge_on_them_e": -0.25, "ωB97M-V_chemical_potential_less_that_with_no_outer_waters_kJ_per_mol": 9.7}, {"hydrogen_bonds_given_to_the_outer_waters": 0, "hydrogen_bonds_taken_from_them": 4, "ωB97M-V_charge_on_them_e": -0.25, "ωB97M-V_chemical_potential_less_that_with_no_outer_waters_kJ_per_mol": 10.7}]}, {"species": "[Ru(C₂F₃O₂)(H₂O)₅]²⁺", "spin": "doublet", "spins_tried": ["doublet"], "ωB97M-V_⟨S²⟩": 0.752, "coordination_number": 6, "shape": "octahedral", "opposite_each_other": ["H₂O and H₂O", "H₂O and H₂O", "H₂O and carboxyl O of C₂F₃O₂"], "bonds_to_the_centre": [{"donor": "carboxyl O of C₂F₃O₂", "B3LYP-D4_lengths_Å": [2.007], "ωB97M-V_bond_orders": [0.47]}, {"donor": "H₂O", "B3LYP-D4_lengths_Å": [2.028, 2.03, 2.047, 2.086, 2.096], "ωB97M-V_bond_orders": [0.41, 0.41, 0.37, 0.36, 0.33]}], "ωB97M-V_charges_e": {"Ru": 1.43, "C₂F₃O₂": -0.58, "H₂O, on average": 0.23}, "ωB97M-V_spin_on_the_centre": 0.92, "most_positive_proton": {"on": "O", "ωB97M-V_charge_e": 0.457, "B3LYP-D4_bond_length_Å": 0.974}, "ωB97M-V_levels_eV": {"highest filled": -10.436, "lowest empty": -1.698}, "ωB97M-V_dipole_D": 26.11, "ωB97M-V_SMD_solvation_energy_kJ_per_mol": -1023.6, "B3LYP-D4_zero_point_energy_kJ_per_mol": 413.4, "symmetry_number": 4, "searched": {"relaxations by the learned potential": 528, "constitutions ranked by DFT": 14, "forms that DFT began to relax": 10}, "B3LYP-D4_harmonic_wavenumbers_cm⁻¹": "21i 40 46 82 99 103 155 163 167 169 176 188 215 222 229 238 245 260 287 336 395 409 422 432 436 438 457 489 510 518 523 531 626 637 730 758 776 785 792 805 838 858 978 1112 1163 1195 1432 1582 1586 1590 1596 1599 1720 3327 3690 3694 3701 3705 3748 3772 3773 3775 3779", "B3LYP-D4_atoms_Å": "Ru 0.000 0.000 0.000; O 1.644 -1.016 -0.540; C 2.459 -1.613 0.249; C 3.585 -2.344 -0.542; F 3.064 -3.341 -1.280; F 4.497 -2.870 0.279; F 4.211 -1.499 -1.377; O 2.444 -1.677 1.471; O -0.322 0.279 -2.052; O -1.695 1.065 0.429; O -1.041 -1.741 -0.003; O 1.088 1.714 0.012; O 0.284 -0.254 2.051; H 0.219 -0.311 -2.608; H -1.243 0.135 -2.333; H -2.365 1.162 -0.271; H -2.160 0.864 1.261; H -1.451 -2.021 0.836; H -1.685 -1.891 -0.719; H 0.929 2.355 -0.705; H 1.148 2.207 0.850; H 0.420 0.580 2.534; H 1.122 -0.778 2.144", "its_clusters_with_outer_waters": [{"hydrogen_bonds_given_to_the_outer_waters": 9, "hydrogen_bonds_taken_from_them": 2, "ωB97M-V_charge_on_them_e": 0.8, "B3LYP-D4_bonds_to_the_centre_Å": {"carboxyl O of C₂F₃O₂": [2.045], "H₂O": [2.023, 2.031, 2.057, 2.08, 2.095]}, "ωB97M-V_chemical_potential_less_that_with_no_outer_waters_kJ_per_mol": -70.6}], "the_first_cluster's_B3LYP-D4_atoms_Å": "Ru 0.000 0.000 0.000; O 1.854 -0.519 -0.688; C 2.889 -0.725 0.025; C 4.134 -1.055 -0.853; F 3.968 -2.239 -1.474; F 5.252 -1.127 -0.124; F 4.320 -0.121 -1.802; O 3.013 -0.707 1.248; O -0.366 0.443 -2.015; O -1.924 0.506 0.522; O -0.600 -1.934 -0.161; O 0.710 1.879 0.236; O 0.446 -0.412 1.989; H -0.321 -0.323 -2.662; H -1.201 0.953 -2.196; H -2.608 0.152 -0.134; H -2.218 0.224 1.439; H -1.079 -2.258 0.665; H -1.175 -2.182 -0.942; H 0.949 2.353 -0.612; H 0.294 2.516 0.888; H 0.150 0.295 2.639; H 1.428 -0.477 2.032; O -2.305 -2.475 -2.121; H -2.928 -1.736 -1.894; H -2.811 -3.300 -2.065; O -0.264 -1.599 -3.673; H -1.057 -2.054 -3.305; H -0.498 -1.363 -4.584; O 1.343 2.664 -2.204; H 0.803 1.892 -2.474; H 0.897 3.434 -2.588; O -1.828 -2.708 2.038; H -2.621 -3.240 1.871; H -2.153 -1.877 2.454; O 0.821 1.665 6.005; H 0.606 2.463 6.514; H 1.784 1.704 5.888; O -2.582 -0.200 2.977; H -1.934 0.400 3.426; H -3.463 0.049 3.295; O -2.551 1.968 -2.434; H -2.600 2.502 -3.241; H -2.589 2.595 -1.677; O -2.561 3.178 0.095; H -3.466 3.374 0.382; H -2.411 2.235 0.337; O -0.521 1.392 3.641; H -0.036 1.546 4.489; H -0.537 2.244 3.149; O -6.229 -0.202 -0.475; H -6.365 -0.718 0.336; H -6.860 -0.577 -1.110; O -0.524 3.530 1.885; H -1.326 3.649 1.322; H -0.143 4.411 2.021; O -3.633 -0.281 -1.300; H -3.484 0.496 -1.883; H -4.584 -0.260 -1.027"}], "run_times": ["a search by a learned potential (OrbMol-v2, with a cheap continuum), with single points by B3LYP-D4 in C-PCM water in PySCF, 6 runs (3 to 26 atoms): 18 to 580 s each on 8 vCPUs (AMD EPYC, Intel Xeon).", "relaxation of the likeliest forms by B3LYP-D4 in C-PCM water, in PySCF, 2 runs (19 atoms): 747 to 863 s each on 8 vCPUs (AMD EPYC).", "a search by a learned potential (OrbMol-v2, with a cheap continuum), with single points and forces by B3LYP-D4 in C-PCM water in PySCF, 2 runs (19 to 26 atoms): 160 to 878 s each on 8 vCPUs (Intel Xeon).", "relaxation of the likeliest forms by B3LYP-D4 in C-PCM water, in PySCF, 2 runs (3 to 7 atoms): 17 to 52 s each on 4 vCPUs (AMD EPYC).", "vibrations by B3LYP-D4 in C-PCM water, in PySCF, 2 runs (3 to 7 atoms): 5 to 68 s each on 4 vCPUs (AMD EPYC).", "def2-TZVPD single points in PySCF, in four functionals in SMD water, and in ωB97M-V also in C-PCM and a vacuum, 9 runs (3 to 23 atoms): 11 to 1,971 s each on 4 vCPUs (AMD EPYC, Intel Xeon).", "vibrations by B3LYP-D4 in C-PCM water, in PySCF, 2 runs (19 to 23 atoms): 388 to 1,037 s each on 16 vCPUs (AMD EPYC, Intel Xeon).", "a search of outer waters by a learned potential (OrbMol-v2, with a cheap continuum), 7 runs (43 to 59 atoms): 445 to 1,251 s each on 32 vCPUs (AMD EPYC, Intel Xeon).", "relaxation with outer waters by B3LYP-D4 in C-PCM water, in PySCF, 6 runs (43 to 55 atoms): 637 to 1,447 s each on 16 vCPUs (AMD EPYC, Intel Xeon).", "vibrations with outer waters by B3LYP-D4 in C-PCM water, in PySCF, 17 runs (43 to 59 atoms): 1,375 to 2,371 s each on 32 vCPUs (AMD EPYC, Intel Xeon).", "def2-TZVPD single points in PySCF, in three functionals in SMD water, 6 runs (43 to 55 atoms): 698 to 2,246 s each on 16 vCPUs (AMD EPYC).", "relaxation of the likeliest forms by B3LYP-D4 in C-PCM water, in PySCF, 2 runs (23 atoms): 1,279 to 2,997 s each on 16 vCPUs (AMD EPYC).", "relaxation with outer waters by B3LYP-D4 in C-PCM water, in PySCF (59 atoms): 2,450 s on 32 vCPUs (AMD EPYC).", "def2-TZVPD single points in PySCF, in three functionals in SMD water (59 atoms): 1,544 s on 32 vCPUs (AMD EPYC)."]}